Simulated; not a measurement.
{"subject": "Diffusion of Cl along the Σ11 (332)[1-10] symmetric tilt boundary of W (bcc)", "series": ["Solutes and the host's own atoms diffusing along the Σ11 (332)[1-10] symmetric tilt boundary of W (bcc), in which the moving element changes", "Diffusion of Cl along grain boundaries of W (bcc), in which the boundary changes", "Diffusion of Cl along the Σ11 (332)[1-10] symmetric tilt boundary of metals, in which the host changes"], "method": "Plane-wave PAW r²SCAN, at a cutoff of 360 eV, with no spin–orbit coupling, zero-point energy, tunnelling or entropy. The periodic cell has 152 sites and one defect, 10.4 Å from its images. Its size is fixed, as are the atoms at its second boundary, 13.1 Å away. The perfect crystal's cell has 128 sites, and meshes that are about as dense. A learned potential proposed the defect's forms and the hops between them, some of several atoms at once, within about 4.5 Å of the boundary. An optimiser of ours then relaxed on r²SCAN's forces the forms that might be lowest, and the forms and saddles of the lowest routes, aiming at 0.03 eV/Å, on 4 k-points and with a Gaussian smearing of 0.25 eV. Those runs had no spin. It passed by those of the host's hops that the potential, corrected by the case's DFT results, put about 0.3 eV or more under their route's top. For some lesser hop it found only a path that stays under the route's top, and no saddle. Hops in which atoms pass from site to site in a ring round the cell were left out. Each relaxed hop was traced from end to end, in steps that move no atom by more than about 1 Å, so a short one may have no points but its ends and its top. No frequencies were calculated. Each energy is a single point on 21 k-points, with a search for lower electronic states, extrapolated from a smearing of 0.15 eV. There the program solves a few k-points and interpolates to the rest, and the search's trials take a coarser mesh. The other methods are such single points on r²SCAN's deciding structures, on 21 k-points, scaled to their own volume of W: PBEsol (390 eV, lengths × 0.9952) and RPBE (390 eV, lengths × 1.0091). Lengths, charges and moments are r²SCAN's. A route is a chain of hops that carries Cl on without end, at least partly along the named direction, and its migration barrier is its highest point over that defect's lowest form. A guest and its vacancy or extra atom travel together, within about half the cell's width, so routes on which they part are left out. Each activation energy counts from the lowest state in its own cell, so where the boundary binds the mover it can have a higher one than the crystal and still carry more. An activation energy adds the cost of forming that defect from the lowest state of Cl in the same cell, with the host's atoms taken from or given to the perfect crystal.", "known_errors": "In random cases without a gap, a second search, twice as hard and on another potential, changed the easiest direction's value by 0.03 eV on average (2% of the mean value), and by over 0.1 eV in 4 of 32, and the other direction's by 0.02 eV on average (1% of the mean value), and by over 0.1 eV in 3 of 32. In tests, mostly of metals' grain boundaries, a new search in a cell of about twice the area changed the easiest direction's value by 0.15 eV on average (8% of the mean value), and by over 0.1 eV in 7 of 12, and the other direction's by 0.13 eV on average (6% of the mean value), and by over 0.1 eV in 3 of 11. One ordered boundary or interface at 0 K isn't a real one, which is more disordered and has many routes.", "lab_check": "This sort missed its lab check, of activation energies in metals. Differences between guests in one metal were off by 0.41 eV, or 148% of their measured size. Differences between metals' self-diffusion were off by 0.50 eV, or 54% of their measured size. Most guests' measurements are of the triple product, which includes segregation, and were compared with the route's top over the guest in the perfect crystal. The median of three of our higher-energy boundaries stood for a polycrystal. Each was taken in its easiest direction, though a real polycrystal needs the harder ones too.", "clean_boundary": {"method": "r²SCAN", "crystal": "bcc", "sigma": 11, "disorientation_deg": 50.48, "energy_J_m2": 2.578, "excess_volume_A": 0.26, "work_of_separation_J_m2": 5.22, "roomiest_hole_radius_A": 2.06, "roomiest_hole_radius_in_the_bulk_A": 1.77, "repeat_in_coincidence_cells": 1, "found_by": "A search of 6,143 trials on interatomic potentials, ranked by the learned PET-MAD, varied the grains' slide, the boundary's number of atoms and its repeat, at the crystal's composition. r²SCAN relaxed the lowest candidates, and this is the lowest of those that ended soundly, or the simplest that ties with it. Another form lies within 3% of its energy."}, "in_the_perfect_crystal": [{"defect": "Cl on a site", "searched": {"PET-MAD": {"starts": 5, "forms": 1}, "r²SCAN": {"forms": 1}}, "forms": [{"form": "A", "Cl": {"neighbours_A": {"W": [2.47, 2.47, 2.47, 2.47, 2.69]}, "next_atom_beyond_those_A": 3.11, "Voronoi_volume_A3": 15.8, "from_the_nearest_W_site_A": 0.56, "Bader_charge_e": -0.8}, "over_the_lowest_form_eV": {"r²SCAN": 0.0}}], "lowest_form_over_the_lowest_state_of_Cl_here_eV": {"r²SCAN": 0.0, "PBEsol": 0.0, "RPBE": 0.0}}, {"defect": "Cl in place of W, with one W vacancy", "searched": {"PET-MAD": {"starts": 27, "forms": 11, "paths": 104}, "r²SCAN": {"forms": 2, "paths": 1}}, "forms": [{"form": "A", "Cl": {"neighbours_A": {"W": [2.64, 2.64, 2.64, 2.64, 2.64, 2.65]}, "next_atom_beyond_those_A": 3.46, "Voronoi_volume_A3": 19.5, "from_the_nearest_W_site_A": 1.37, "Bader_charge_e": -0.74}, "emptiest_W_site_before_it_was_emptied": {"neighbours_A": {"W": [2.74, 2.74, 2.74, 2.74, 2.74, 2.74, 2.74, 2.74, 3.17, 3.17, 3.17, 3.17, 3.17, 3.17]}, "next_atom_beyond_those_A": 4.48, "Voronoi_volume_A3": 15.9}, "nearest_atom_to_that_site_now_A": 1.37, "Cl_to_that_A": 1.37, "over_the_lowest_form_eV": {"r²SCAN": 0.0}}, {"form": "B", "Cl": {"neighbours_A": {"W": [2.43, 2.43, 2.48, 2.49, 2.62]}, "next_atom_beyond_those_A": 3.14, "Voronoi_volume_A3": 15.8, "from_the_nearest_W_site_A": 0.64, "Bader_charge_e": -0.81}, "emptiest_W_site_before_it_was_emptied": {"neighbours_A": {"W": [2.74, 2.74, 2.74, 2.74, 2.74, 2.74, 2.74, 2.74, 3.17, 3.17, 3.17, 3.17, 3.17, 3.17]}, "next_atom_beyond_those_A": 4.48, "Voronoi_volume_A3": 15.9}, "nearest_atom_to_that_site_now_A": 2.72, "Cl_to_that_A": 4.02, "over_the_lowest_form_eV": {"r²SCAN": 1.67}}], "lowest_form_over_the_lowest_state_of_Cl_here_eV": {"r²SCAN": 1.75, "PBEsol": 1.97, "RPBE": 1.64}, "main_hops": [{"hop": 1, "between_forms": ["A", "B"], "atoms_that_move_A": [["W", 2.74], ["Cl", 1.1]], "Cl_at_the_top": {"neighbours_A": {"W": [2.45, 2.48, 2.49, 2.52]}, "next_atom_beyond_those_A": 2.85, "Voronoi_volume_A3": 16.8, "Bader_charge_e": -0.78}, "top_over_its_two_ends_eV": {"r²SCAN": [2.94, 1.27]}, "top_over_the_lowest_form_eV": {"r²SCAN": 2.94}}], "lowest_route_in_any_direction": {"hops_in_a_repeat": 4, "repeat_A": 3.17, "highest_hop": 1, "migration_barrier_eV": {"r²SCAN": 2.94, "PBEsol": 2.6, "RPBE": 2.6}}}, {"defect": "Cl as an interstitial, or on a site beside an interstitial W atom", "searched": {"PET-MAD": {"starts": 34, "forms": 1, "paths": 37}, "r²SCAN": {"forms": 1, "paths": 1}}, "forms": [{"form": "A", "Cl": {"neighbours_A": {"W": [2.15, 2.15, 2.15, 2.16]}, "next_atom_beyond_those_A": 2.84, "Voronoi_volume_A3": 12.2, "from_the_nearest_W_site_A": 1.74, "Bader_charge_e": -1.09}, "over_the_lowest_form_eV": {"r²SCAN": 0.0}}], "lowest_form_over_the_lowest_state_of_Cl_here_eV": {"r²SCAN": 3.86, "PBEsol": 3.94, "RPBE": 3.78}, "main_hops": [{"hop": 1, "between_forms": ["A", "A"], "atoms_that_move_A": [["Cl", 1.12]], "Cl_at_the_top": {"neighbours_A": {"W": [2.13, 2.13, 2.15, 2.39, 2.41]}, "next_atom_beyond_those_A": 2.93, "Voronoi_volume_A3": 12.5, "Bader_charge_e": -1.08}, "top_over_its_two_ends_eV": {"r²SCAN": [0.11, 0.11]}, "top_over_the_lowest_form_eV": {"r²SCAN": 0.11}}], "lowest_route_in_any_direction": {"hops_in_a_repeat": 4, "repeat_A": 3.17, "highest_hop": 1, "migration_barrier_eV": {"r²SCAN": 0.11, "PBEsol": 0.08, "RPBE": 0.09}}}], "at_the_boundary": [{"defect": "Cl on a site", "searched": {"PET-MAD": {"starts": 22, "forms": 8}, "r²SCAN": {"forms": 1}}, "forms": [{"form": "A", "Cl": {"height_A": 0.63, "neighbours_A": {"W": [2.33, 2.34, 2.45, 2.49]}, "next_atom_beyond_those_A": 3.18, "Voronoi_volume_A3": 18.1, "from_the_nearest_W_site_A": 0.91, "Bader_charge_e": -0.78}, "over_the_lowest_form_eV": {"r²SCAN": 0.0}}], "lowest_form_over_the_lowest_state_of_Cl_here_eV": {"r²SCAN": 0.17, "PBEsol": 0.25, "RPBE": 0.08}}, {"defect": "Cl in place of W, with one W vacancy", "searched": {"PET-MAD": {"starts": 232, "forms": 252, "paths": 777}, "r²SCAN": {"forms": 21, "paths": 15, "further_tops_looked_at": 44}}, "forms": [{"form": "A", "Cl": {"height_A": 0.5, "neighbours_A": {"W": [2.48, 2.49, 2.53, 2.81, 2.85]}, "next_atom_beyond_those_A": 3.29, "Voronoi_volume_A3": 20.7, "from_the_nearest_W_site_A": 1.12, "Bader_charge_e": -0.73}, "emptiest_W_site_before_it_was_emptied": {"height_A": 0.64, "neighbours_A": {"W": [2.57, 2.6, 2.67, 2.68, 2.7, 2.88, 2.93, 2.93, 3.02, 3.08, 3.14, 3.18]}, "next_atom_beyond_those_A": 4.06, "Voronoi_volume_A3": 16.1}, "nearest_atom_to_that_site_now_A": 1.94, "Cl_to_that_A": 1.94, "over_the_lowest_form_eV": {"r²SCAN": 0.0}}, {"form": "B", "Cl": {"height_A": 0.35, "neighbours_A": {"W": [2.37, 2.41, 2.43, 2.43, 2.79]}, "next_atom_beyond_those_A": 3.29, "Voronoi_volume_A3": 18.2, "from_the_nearest_W_site_A": 1.06, "Bader_charge_e": -0.85}, "emptiest_W_site_before_it_was_emptied": {"height_A": 0.64, "neighbours_A": {"W": [2.57, 2.6, 2.67, 2.68, 2.7, 2.88, 2.93, 2.93, 3.02, 3.08, 3.14, 3.18]}, "next_atom_beyond_those_A": 4.06, "Voronoi_volume_A3": 16.1}, "nearest_atom_to_that_site_now_A": 1.9, "Cl_to_that_A": 1.9, "over_the_lowest_form_eV": {"r²SCAN": 0.05}}, {"form": "C", "Cl": {"height_A": 0.69, "neighbours_A": {"W": [2.41, 2.44, 2.48]}, "next_atom_beyond_those_A": 3.08, "Voronoi_volume_A3": 21.0, "from_the_nearest_W_site_A": 1.08, "Bader_charge_e": -0.71}, "emptiest_W_site_before_it_was_emptied": {"height_A": 0.64, "neighbours_A": {"W": [2.57, 2.6, 2.67, 2.68, 2.7, 2.88, 2.93, 2.93, 3.02, 3.08, 3.14, 3.18]}, "next_atom_beyond_those_A": 4.06, "Voronoi_volume_A3": 16.1}, "nearest_atom_to_that_site_now_A": 1.89, "Cl_to_that_A": 1.89, "over_the_lowest_form_eV": {"r²SCAN": 0.23}}, {"form": "D", "Cl": {"height_A": 0.08, "neighbours_A": {"W": [2.44, 2.61, 2.63, 2.67, 2.68]}, "next_atom_beyond_those_A": 3.4, "Voronoi_volume_A3": 20.6, "from_the_nearest_W_site_A": 1.4, "Bader_charge_e": -0.74}, "emptiest_W_site_before_it_was_emptied": {"height_A": 0.64, "neighbours_A": {"W": [2.57, 2.6, 2.67, 2.68, 2.7, 2.88, 2.93, 2.93, 3.02, 3.08, 3.14, 3.18]}, "next_atom_beyond_those_A": 4.06, "Voronoi_volume_A3": 16.1}, "nearest_atom_to_that_site_now_A": 1.57, "Cl_to_that_A": 1.57, "over_the_lowest_form_eV": {"r²SCAN": 0.6}}, {"form": "E", "Cl": {"height_A": 1.45, "neighbours_A": {"W": [2.44, 2.48, 2.52, 2.66, 2.87]}, "next_atom_beyond_those_A": 3.13, "Voronoi_volume_A3": 20.2, "from_the_nearest_W_site_A": 0.98, "Bader_charge_e": -0.75}, "emptiest_W_site_before_it_was_emptied": {"height_A": 1.9, "neighbours_A": {"W": [2.57, 2.68, 2.7, 2.7, 2.72, 2.73, 2.78, 2.86, 3.09, 3.1, 3.14, 3.15]}, "next_atom_beyond_those_A": 3.71, "Voronoi_volume_A3": 15.8}, "nearest_atom_to_that_site_now_A": 1.91, "Cl_to_that_A": 1.91, "over_the_lowest_form_eV": {"r²SCAN": 0.9}}, {"form": "F", "Cl": {"height_A": 0.63, "neighbours_A": {"W": [2.41, 2.55, 2.6, 2.67, 2.68, 2.79]}, "next_atom_beyond_those_A": 3.22, "Voronoi_volume_A3": 17.7, "from_the_nearest_W_site_A": 0.83, "Bader_charge_e": -0.84}, "emptiest_W_site_before_it_was_emptied": {"height_A": 1.9, "neighbours_A": {"W": [2.57, 2.68, 2.7, 2.7, 2.72, 2.73, 2.78, 2.86, 3.09, 3.1, 3.14, 3.15]}, "next_atom_beyond_those_A": 3.71, "Voronoi_volume_A3": 15.8}, "nearest_atom_to_that_site_now_A": 2.27, "Cl_to_that_A": 2.85, "host_atoms_well_off_their_sites": 1, "over_the_lowest_form_eV": {"r²SCAN": 1.54}}], "lowest_form_over_the_lowest_state_of_Cl_here_eV": {"r²SCAN": 1.05, "PBEsol": 1.29, "RPBE": 0.98}, "main_hops": [{"hop": 1, "between_forms": ["one that isn't listed", "B"], "atoms_that_move_A": [["W", 2.13]], "W_at_the_top": {"height_A": 0.57, "neighbours_A": {"Cl": [2.38], "W": [2.46]}, "next_atom_beyond_those_A": 2.81, "Voronoi_volume_A3": 18.8, "Bader_charge_e": 0.1}, "top_over_the_lowest_form_eV": {"r²SCAN": 2.02}}, {"hop": 2, "between_forms": ["one that isn't listed", "A"], "atoms_that_move_A": [["W", 2.64], ["Cl", 1.44]], "Cl_at_the_top": {"height_A": 0.55, "neighbours_A": {"W": [2.34, 2.35, 2.35, 2.47, 2.77]}, "next_atom_beyond_those_A": 3.27, "Voronoi_volume_A3": 17.5, "Bader_charge_e": -0.86}, "top_over_the_lowest_form_eV": {"r²SCAN": 2.04}}, {"hop": 3, "between_forms": ["F", "C"], "atoms_that_move_A": [["W", 2.3], ["Cl", 1.12]], "Cl_at_the_top": {"height_A": 0.67, "neighbours_A": {"W": [2.33, 2.33, 2.37, 2.45]}, "next_atom_beyond_those_A": 3.03, "Voronoi_volume_A3": 17.9, "Bader_charge_e": -0.83}, "top_over_its_two_ends_eV": {"r²SCAN": [0.55, 1.85]}, "top_over_the_lowest_form_eV": {"r²SCAN": 2.09}}, {"hop": 4, "between_forms": ["one that isn't listed", "one that isn't listed"], "atoms_that_move_A": [["W", 2.69], ["W", 2.31], ["Cl", 1.03]], "Cl_at_the_top": {"height_A": 0.97, "neighbours_A": {"W": [2.36, 2.36, 2.37, 2.38, 2.44]}, "next_atom_beyond_those_A": 3.35, "Voronoi_volume_A3": 16.2, "Bader_charge_e": -0.93}, "top_over_the_lowest_form_eV": {"r²SCAN": 2.3}}, {"hop": 5, "between_forms": ["E", "D"], "atoms_that_move_A": [["W", 2.23], ["Cl", 1.53]], "Cl_at_the_top": {"height_A": 0.65, "neighbours_A": {"W": [2.43, 2.47, 2.53, 2.57, 2.72]}, "next_atom_beyond_those_A": 3.23, "Voronoi_volume_A3": 18.2, "Bader_charge_e": -0.8}, "top_over_its_two_ends_eV": {"r²SCAN": [1.48, 1.78]}, "top_over_the_lowest_form_eV": {"r²SCAN": 2.38}}], "lowest_route_along_[1-10]": {"hops_in_a_repeat": 8, "repeat_A": {"[1-10]": 4.48, "[11-3]": 0.0}, "highest_hop": 3, "migration_barrier_eV": {"r²SCAN": 2.09, "PBEsol": 1.93, "RPBE": 1.93}}, "lowest_route_along_[11-3]": {"hops_in_a_repeat": 20, "repeat_A": {"[1-10]": 0.0, "[11-3]": 5.26}, "highest_hop": 5, "migration_barrier_eV": {"r²SCAN": 2.38, "PBEsol": 2.16, "RPBE": 2.17}}}, {"defect": "Cl as an interstitial, or on a site beside an interstitial W atom", "searched": {"PET-MAD": {"starts": 180, "forms": 74, "paths": 1000}, "r²SCAN": {"forms": 12, "paths": 8, "further_tops_looked_at": 35}}, "forms": [{"form": "A", "Cl": {"height_A": 0.66, "neighbours_A": {"W": [2.33, 2.33, 2.33, 2.34, 2.34]}, "next_atom_beyond_those_A": 3.41, "Voronoi_volume_A3": 15.1, "from_the_nearest_W_site_A": 1.33, "Bader_charge_e": -0.93}, "host_atoms_well_off_their_sites": 1, "over_the_lowest_form_eV": {"r²SCAN": 0.0}}, {"form": "B", "Cl": {"height_A": 0.64, "neighbours_A": {"W": [2.3, 2.31, 2.33, 2.33, 2.34]}, "next_atom_beyond_those_A": 3.39, "Voronoi_volume_A3": 14.9, "from_the_nearest_W_site_A": 1.34, "Bader_charge_e": -0.94}, "host_atoms_well_off_their_sites": 1, "over_the_lowest_form_eV": {"r²SCAN": 0.05}}, {"form": "C", "Cl": {"height_A": 0.68, "neighbours_A": {"W": [2.29, 2.29, 2.29, 2.5, 2.59, 2.71]}, "next_atom_beyond_those_A": 2.87, "Voronoi_volume_A3": 13.5, "from_the_nearest_W_site_A": 1.79, "Bader_charge_e": -0.99}, "over_the_lowest_form_eV": {"r²SCAN": 0.06}}, {"form": "D", "Cl": {"height_A": 0.67, "neighbours_A": {"W": [2.29, 2.29, 2.29, 2.46, 2.54, 2.78]}, "next_atom_beyond_those_A": 2.92, "Voronoi_volume_A3": 13.5, "from_the_nearest_W_site_A": 1.8, "Bader_charge_e": -0.99}, "over_the_lowest_form_eV": {"r²SCAN": 0.08}}, {"form": "E", "Cl": {"height_A": 1.93, "neighbours_A": {"W": [2.23, 2.27, 2.34, 2.41, 2.41, 2.48]}, "next_atom_beyond_those_A": 3.21, "Voronoi_volume_A3": 13.2, "from_the_nearest_W_site_A": 1.12, "Bader_charge_e": -1.07}, "W_atom_farthest_off_a_site": {"height_A": 0.13, "neighbours_A": {"Cl": [2.23], "W": [2.55, 2.63, 2.67, 2.71, 2.74, 2.92]}, "next_atom_beyond_those_A": 3.02, "Voronoi_volume_A3": 15.4, "from_the_nearest_W_site_A": 1.17}, "Cl_to_that_A": 2.23, "host_atoms_well_off_their_sites": 1, "over_the_lowest_form_eV": {"r²SCAN": 1.05}}], "lowest_form_over_the_lowest_state_of_Cl_here_eV": {"r²SCAN": 0.0, "PBEsol": 0.0, "RPBE": 0.0}, "main_hops": [{"hop": 1, "between_forms": ["C", "B"], "atoms_that_move_A": [["Cl", 2.21], ["W", 1.07]], "Cl_at_the_top": {"height_A": 0.49, "neighbours_A": {"W": [2.19, 2.24, 2.26]}, "next_atom_beyond_those_A": 2.63, "Voronoi_volume_A3": 13.8, "Bader_charge_e": -1.01}, "top_over_its_two_ends_eV": {"r²SCAN": [1.14, 1.15]}, "top_over_the_lowest_form_eV": {"r²SCAN": 1.2}}, {"hop": 2, "between_forms": ["D", "E"], "atoms_that_move_A": [["Cl", 4.47], ["W", 1.25], ["W", 0.8]], "Cl_at_the_top": {"height_A": 0.87, "neighbours_A": {"W": [2.16, 2.16, 2.22, 2.3, 2.61, 2.61]}, "next_atom_beyond_those_A": 3.01, "Voronoi_volume_A3": 12.9, "Bader_charge_e": -1.13}, "top_over_its_two_ends_eV": {"r²SCAN": [3.59, 2.63]}, "top_over_the_lowest_form_eV": {"r²SCAN": 3.67}}], "lowest_route_along_[1-10]": {"hops_in_a_repeat": 2, "repeat_A": {"[1-10]": 4.48, "[11-3]": 0.0}, "highest_hop": 2, "migration_barrier_eV": {"r²SCAN": 3.67, "PBEsol": 3.66, "RPBE": 3.47}}, "lowest_route_along_[11-3]": {"hops_in_a_repeat": 6, "repeat_A": {"[1-10]": 0.0, "[11-3]": 5.26}, "highest_hop": 1, "migration_barrier_eV": {"r²SCAN": 1.2, "PBEsol": 1.1, "RPBE": 1.13}}}], "result": {"in the perfect crystal": {"carried_in_r²SCAN_by": "Cl as an interstitial, or on a site beside an interstitial W atom", "activation_energy_eV": {"r²SCAN": 3.98, "PBEsol": 4.02, "RPBE": 3.87}}, "along [1-10]": {"carried_in_r²SCAN_by": "Cl in place of W, with one W vacancy", "activation_energy_eV": {"r²SCAN": 3.13, "PBEsol": 3.22, "RPBE": 2.9}}, "along [11-3]": {"carried_in_r²SCAN_by": "Cl as an interstitial, or on a site beside an interstitial W atom", "activation_energy_eV": {"r²SCAN": 1.2, "PBEsol": 1.1, "RPBE": 1.13}}, "segregation_energy_eV_negative_if_bound": {"r²SCAN": -2.31, "PBEsol": -1.96, "RPBE": -1.94}, "easiest_top_over_the_lowest_state_in_the_perfect_crystal_eV": {"r²SCAN": -1.11, "PBEsol": -0.86, "RPBE": -0.81}, "easiest_direction_less_the_perfect_crystal_eV": {"r²SCAN": -2.78, "PBEsol": -2.92, "RPBE": -2.75}, "agreement": "The methods agree on the sign. In r²SCAN, PBEsol and RPBE the activation energy is lower along the boundary. They span 0.17 eV, or 6% of the largest.", "with_the_segregation_energy_counted": {"about": "That difference plus the segregation energy is the change in the activation energy of the flux of Cl, while it's dilute and in equilibrium with the perfect crystal. A strongly bound one soon fills its sites, and then gains less.", "easiest_direction_less_the_perfect_crystal_eV": {"r²SCAN": -5.08, "PBEsol": -4.89, "RPBE": -4.68}, "agreement": "The methods agree on the sign. In r²SCAN, PBEsol and RPBE that flux has a lower activation energy along the boundary. They span 0.40 eV, or 8% of the largest."}, "log10_rates": {"about": "The common logarithm of (kT/h) exp(−E/kT), per second, with that activation energy as E. The prefactor is assumed, and entropies and correlation are left out, so it may be off by a few powers of ten.", "at_100_C": {"easiest direction": {"r²SCAN": -3.3, "PBEsol": -2.0, "RPBE": -2.4, "spread": 1.3}, "perfect crystal": {"r²SCAN": -40.9, "PBEsol": -41.4, "RPBE": -39.4, "spread": 2.0}}, "at_400_C": {"easiest direction": {"r²SCAN": 4.2, "PBEsol": 4.9, "RPBE": 4.7, "spread": 0.7}, "perfect crystal": {"r²SCAN": -16.7, "PBEsol": -17.0, "RPBE": -15.8, "spread": 1.2}}}}, "structures": {"of": "Cl as an interstitial, or on a site beside an interstitial W atom, at the boundary, relaxed in r²SCAN", "cell_A": [[8.9633, 5.2552, 0.0], [-8.9633, 5.2552, 0.0], [0.0, 0.0, 26.1958]], "boundary_at_z_A": 13.1, "symbols": "W W W W W W W W W W W W W W W W W W W W W W W W W W W W W W W W W W W W W W W W W W W W W W W W W W W W W W W W W W W W W W W W W W W W W W W W W W W W W W W W W W W W W W W W W W W W W W W W W W W W W W W W W W W W W W W W W W W W W W W W W W W W W W W W W W W W W W W W W W W W W W W W W W W W W W W W Cl", "lowest_form_A": [[-4.38, 6.34, 0.64], [-2.14, 10.18, 1.0], [-4.33, 8.73, 1.9], [-0.15, 6.1, 24.29], [-2.34, 7.55, 25.2], [-0.1, 8.97, 25.56], [0.1, 1.09, 0.64], [2.34, 4.92, 1.0], [0.15, 3.47, 1.9], [4.33, 0.84, 24.29], [2.14, 2.29, 25.2], [4.38, 3.71, 25.56], [0.1, 6.34, 0.64], [2.34, 10.18, 1.0], [0.15, 8.73, 1.9], [4.33, 6.1, 24.29], [2.14, 7.55, 25.2], [4.38, 8.97, 25.56], [4.59, 6.34, 0.64], [6.82, 10.18, 1.0], [4.64, 8.73, 1.9], [8.81, 6.1, 24.29], [6.62, 7.55, 25.2], [8.86, 8.97, 25.56], [-2.1, 7.28, 2.45], [-4.36, 5.84, 3.18], [-2.1, 9.66, 3.8], [-4.35, 8.23, 4.51], [-2.12, 6.79, 5.15], [-4.36, 5.35, 5.84], [-2.12, 9.17, 6.52], [-4.37, 7.73, 7.17], [-2.12, 6.3, 7.84], [-4.38, 10.12, 8.5], [-2.13, 8.69, 9.23], [-4.4, 7.24, 9.78], [-2.14, 5.78, 10.42], [-4.5, 9.56, 11.09], [-2.24, 9.27, 12.41], [-4.56, 6.77, 12.39], [-0.0, 9.43, 13.78], [-2.34, 5.6, 14.37], [-0.09, 7.09, 15.09], [-2.35, 8.53, 15.63], [-0.1, 9.96, 16.36], [-2.37, 6.12, 16.99], [-0.12, 7.56, 17.69], [-2.37, 8.99, 18.33], [-0.12, 10.42, 19.01], [-2.37, 6.59, 19.69], [-0.13, 8.02, 20.36], [-2.37, 9.45, 21.04], [-0.13, 5.63, 21.68], [-2.38, 7.06, 22.39], [-0.13, 8.49, 23.02], [-2.38, 9.92, 23.74], [2.38, 2.02, 2.45], [0.13, 0.59, 3.18], [2.38, 4.4, 3.8], [0.13, 2.97, 4.52], [2.36, 1.53, 5.17], [0.12, 0.1, 5.84], [2.36, 3.92, 6.52], [0.11, 2.48, 7.19], [2.34, 1.04, 7.87], [0.12, 4.85, 8.51], [2.33, 3.43, 9.24], [0.12, 2.0, 9.89], [2.33, 0.56, 10.65], [0.09, 4.35, 11.18], [2.14, 2.83, 12.81], [-0.11, 1.42, 12.43], [4.33, 4.24, 13.74], [2.17, 0.39, 14.2], [4.35, 1.86, 15.02], [2.13, 3.27, 15.64], [4.36, 4.71, 16.34], [2.13, 0.87, 16.97], [4.36, 2.3, 17.68], [2.12, 3.73, 18.34], [4.36, 5.16, 19.01], [2.11, 1.34, 19.68], [4.35, 2.77, 20.35], [2.11, 4.2, 21.04], [4.34, 0.38, 21.68], [2.1, 1.8, 22.39], [4.35, 3.23, 23.02], [2.1, 4.67, 23.74], [2.38, 7.28, 2.45], [0.13, 5.84, 3.18], [2.38, 9.66, 3.8], [0.13, 8.23, 4.52], [2.37, 6.79, 5.16], [0.13, 5.35, 5.84], [2.36, 9.17, 6.52], [0.12, 7.74, 7.18], [2.35, 6.3, 7.87], [0.11, 10.12, 8.52], [2.36, 8.68, 9.23], [0.13, 7.26, 9.83], [2.32, 5.79, 10.63], [0.15, 9.59, 11.13], [2.34, 8.16, 12.08], [0.1, 6.77, 12.45], [4.4, 9.48, 13.72], [2.13, 5.7, 14.18], [4.34, 7.11, 15.01], [2.13, 8.52, 15.63], [4.36, 9.95, 16.33], [2.13, 6.12, 16.98], [4.36, 7.56, 17.68], [2.12, 8.99, 18.34], [4.36, 10.42, 19.0], [2.11, 6.6, 19.68], [4.35, 8.02, 20.36], [2.11, 9.45, 21.04], [4.34, 5.63, 21.68], [2.1, 7.06, 22.4], [4.35, 8.49, 23.02], [2.1, 9.92, 23.74], [6.86, 7.28, 2.45], [4.61, 5.84, 3.18], [6.86, 9.66, 3.8], [4.61, 8.23, 4.52], [6.85, 6.78, 5.16], [4.61, 5.35, 5.84], [6.84, 9.17, 6.51], [4.59, 7.73, 7.19], [6.84, 6.3, 7.85], [4.57, 10.1, 8.5], [6.82, 8.68, 9.2], [4.56, 7.24, 9.87], [6.8, 5.84, 10.49], [4.57, 9.58, 11.13], [6.76, 8.28, 12.05], [4.6, 6.72, 12.45], [8.87, 9.45, 13.75], [6.63, 5.71, 14.39], [8.88, 7.09, 15.01], [6.62, 8.51, 15.65], [8.86, 9.94, 16.35], [6.6, 6.14, 17.01], [8.85, 7.56, 17.68], [6.6, 8.99, 18.34], [8.84, 10.42, 19.01], [6.59, 6.59, 19.69], [8.83, 8.02, 20.36], [6.59, 9.45, 21.04], [8.83, 5.63, 21.68], [6.58, 7.06, 22.4], [8.83, 8.49, 23.02], [6.58, 9.92, 23.74], [6.73, 1.68, 12.44]], "top_of_the_easiest_route_A": [[-4.38, 6.34, 0.64], [-2.14, 10.18, 1.0], [-4.33, 8.73, 1.9], [-0.15, 6.1, 24.29], [-2.34, 7.55, 25.2], [-0.1, 8.97, 25.56], [0.1, 1.09, 0.64], [2.34, 4.92, 1.0], [0.15, 3.47, 1.9], [4.33, 0.84, 24.29], [2.14, 2.29, 25.2], [4.38, 3.71, 25.56], [0.1, 6.34, 0.64], [2.34, 10.18, 1.0], [0.15, 8.73, 1.9], [4.33, 6.1, 24.29], [2.14, 7.55, 25.2], [4.38, 8.97, 25.56], [4.59, 6.34, 0.64], [6.82, 10.18, 1.0], [4.64, 8.73, 1.9], [8.81, 6.1, 24.29], [6.62, 7.55, 25.2], [8.86, 8.97, 25.56], [-2.09, 7.29, 2.45], [-4.34, 5.86, 3.18], [-2.09, 9.68, 3.8], [-4.33, 8.26, 4.52], [-2.09, 6.83, 5.15], [-4.33, 5.39, 5.84], [-2.08, 9.23, 6.51], [-4.33, 7.79, 7.19], [-2.08, 6.37, 7.8], [-4.32, 10.18, 8.52], [-2.07, 8.75, 9.22], [-4.34, 7.32, 9.86], [-4.33, 9.71, 11.17], [-2.12, 8.42, 11.92], [-4.29, 6.82, 12.45], [-0.12, 9.37, 13.75], [-2.53, 5.47, 14.6], [-0.16, 6.99, 15.09], [-2.41, 8.44, 15.6], [-0.16, 9.88, 16.32], [-2.43, 6.07, 17.08], [-0.16, 7.49, 17.68], [-2.41, 8.93, 18.32], [-0.17, 10.36, 19.0], [-2.41, 6.55, 19.71], [-0.16, 7.98, 20.36], [-2.4, 9.42, 21.03], [-0.15, 5.6, 21.68], [-2.4, 7.03, 22.4], [-0.15, 8.47, 23.01], [-2.39, 9.91, 23.74], [2.39, 2.04, 2.46], [0.14, 0.6, 3.18], [2.4, 4.43, 3.81], [0.16, 3.0, 4.52], [2.39, 1.57, 5.17], [0.16, 0.14, 5.85], [2.4, 3.96, 6.52], [0.16, 2.53, 7.2], [2.4, 1.1, 7.88], [0.16, 4.92, 8.51], [2.4, 3.5, 9.25], [0.16, 2.06, 9.89], [2.42, 0.65, 10.6], [0.21, 4.43, 11.18], [2.41, 2.95, 12.08], [0.12, 1.6, 12.48], [4.39, 4.16, 13.73], [2.11, 0.31, 14.11], [4.27, 1.76, 15.03], [2.06, 3.2, 15.57], [4.32, 4.62, 16.31], [2.06, 0.8, 16.95], [4.3, 2.24, 17.68], [2.08, 3.67, 18.32], [4.31, 5.11, 19.0], [2.07, 1.29, 19.67], [4.31, 2.73, 20.35], [2.08, 4.16, 21.03], [4.32, 0.35, 21.68], [2.08, 1.78, 22.39], [4.33, 3.22, 23.01], [2.09, 4.65, 23.74], [2.39, 7.29, 2.46], [0.14, 5.86, 3.18], [2.39, 9.68, 3.8], [0.16, 8.26, 4.52], [2.4, 6.82, 5.17], [0.16, 5.39, 5.84], [2.4, 9.22, 6.52], [0.17, 7.8, 7.18], [2.4, 6.36, 7.87], [0.16, 10.19, 8.54], [2.41, 8.76, 9.22], [0.19, 7.34, 9.84], [2.41, 5.88, 10.58], [0.19, 9.74, 11.19], [2.43, 8.33, 12.02], [0.3, 6.93, 12.43], [4.37, 9.4, 13.72], [2.13, 5.56, 14.12], [4.32, 7.0, 15.03], [2.07, 8.43, 15.58], [4.26, 9.86, 16.37], [2.08, 6.05, 16.95], [4.3, 7.48, 17.67], [2.06, 8.92, 18.32], [4.3, 10.36, 19.01], [2.08, 6.54, 19.67], [4.31, 7.98, 20.35], [2.08, 9.42, 21.03], [4.32, 5.6, 21.67], [2.08, 7.03, 22.39], [4.33, 8.47, 23.02], [2.09, 9.91, 23.74], [6.87, 7.3, 2.46], [4.62, 5.86, 3.18], [6.88, 9.68, 3.8], [4.63, 8.26, 4.52], [6.88, 6.82, 5.16], [4.64, 5.39, 5.84], [6.88, 9.21, 6.51], [4.64, 7.78, 7.19], [6.88, 6.35, 7.87], [4.64, 10.18, 8.5], [6.89, 8.73, 9.21], [4.63, 7.31, 9.86], [6.88, 5.9, 10.59], [4.63, 9.68, 11.13], [6.83, 8.21, 11.98], [4.61, 6.83, 12.45], [8.85, 9.41, 13.78], [6.62, 5.57, 14.13], [8.78, 7.0, 15.04], [6.55, 8.38, 15.68], [8.8, 9.87, 16.37], [6.55, 6.03, 16.97], [8.8, 7.48, 17.68], [6.55, 8.91, 18.35], [8.8, 10.36, 19.01], [6.56, 6.54, 19.68], [8.8, 7.98, 20.35], [6.56, 9.41, 21.04], [8.81, 5.6, 21.67], [6.56, 7.03, 22.39], [8.82, 8.47, 23.02], [6.57, 9.91, 23.74], [-2.09, 5.88, 10.41], [-1.7, 5.9, 12.61]]}, "run_times": ["search for forms and paths on the learned potential PET-MAD, 39 runs (127 to 153 atoms): 2 to 2,350 s each on 8 vCPUs (AMD EPYC, AMD EPYC 9755, Intel Xeon).", "search for forms and paths on the learned potential PET-MAD, 2 runs (151 to 153 atoms): 9,723 to 12,869 s each on 16 vCPUs (AMD EPYC 9755).", "force constants on the learned potential PET-MAD, from which DFT's optimiser starts, 26 runs (151 to 153 atoms): 43 to 328 s each on 8 vCPUs (AMD EPYC 9755).", "r²SCAN relaxations of forms, paths and saddles in the DFT code, 35 runs (151 to 153 atoms): 13 to 267 s each on one H100.", "r²SCAN single point, with a search for lower electronic states, in the DFT code, 21 runs (127 to 153 atoms): 34 to 55 s each on one H100.", "PBEsol stresses of the perfect crystal, for its lattice, in the DFT code (1 atoms): 4 s on 16 vCPUs (AMD EPYC).", "PBEsol single point, with a search for lower electronic states, in the DFT code, 12 runs (128 to 153 atoms): 17 to 40 s each on one H100.", "RPBE stresses of the perfect crystal, for its lattice, in the DFT code (1 atoms): 5 s on 16 vCPUs (AMD EPYC).", "RPBE single point, with a search for lower electronic states, in the DFT code, 12 runs (129 to 153 atoms): 19 to 27 s each on one H100.", "r²SCAN relaxations of forms, paths and saddles in the DFT code, 6 runs (127 to 129 atoms): 148 to 515 s each on 8 vCPUs (AMD EPYC).", "r²SCAN single point, with a search for lower electronic states, in the DFT code, 3 runs (127 to 128 atoms): 29 to 37 s each on one H200.", "RPBE single point, with a search for lower electronic states, in the DFT code, 4 runs (127 to 129 atoms): 17 to 20 s each on one H200.", "PBEsol single point, with a search for lower electronic states, in the DFT code, 4 runs (127 to 129 atoms): 14 to 19 s each on one H200.", "r²SCAN single point, with a search for lower electronic states, in the DFT code, 3 runs (128 to 129 atoms): 262 to 269 s each on 16 vCPUs (AMD EPYC).", "PBEsol single point, with a search for lower electronic states, in the DFT code (128 atoms): 101 s on 16 vCPUs (AMD EPYC).", "RPBE single point, with a search for lower electronic states, in the DFT code (128 atoms): 89 s on 16 vCPUs (AMD EPYC)."]}